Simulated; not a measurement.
{"material": "amorphous Sb₂₈Se₅₂S₂₀", "family": "selector and phase-change alloys", "design": {"base": "Se", "second": "S", "second_percent": 20, "third": "Sb", "third_percent": 28, "fourth": null, "fourth_percent": 0}, "nominal_atomic_percent": {"S": 20.0, "Sb": 28.0, "Se": 52.0}, "method": "One cell of this glass. A learned potential (a NEP) made a melt of about 100 atoms at 1400 K. The DFT code then cooled it on r²SCAN+rVV10's own forces, from 1200 to 300 K at 14 K/ps under 0.3 GPa, at Γ, with large-core PAW datasets, a cutoff of 300 eV, a smearing of 0.15 eV, steps of 7 fs and a loose convergence of the electrons. It then relaxed the atoms and the volume at 0 K, with its usual datasets. One cell's values scatter about the glass's. The load was chosen to bring six trial glasses near their measured densities when a learned potential cooled them. So fast a quench leaves more disorder than a real glass has, and the composition may really crystallise or unmix. The DFT code calculated the cells in r²SCAN+rVV10 at Γ, without spin. A cell counts as relaxed if no force is over 0.15 eV/Å. A learned potential proposes how the ions follow a strain or a field, and directions in which it slides are pinned. That can leave one cell's modulus a fifth too high. The moduli are Voigt's averages, an upper bound. Neighbours are counted within 0.4 Å of the sum of their covalent radii but not across four-membered rings, and their means are over the atoms. The mean bond length averages each kind of bond's median. The formation energy is from the elements' crystals, in the same build and at the same cutoff but on their own k-meshes, with no correction. The electrons' responses are plain r²SCAN's. ε∞ and the Born charges are by perturbation theory, on a shifted 2×2×2 mesh. The spectrum is the DFT code's, of independent electrons on a 2×2×2 mesh, with the empty bands raised by HSE06's shift. Tauc's line is fitted where α is 100,000 to 400,000 per cm. The index is at 1550 nm, from that spectrum alone. The index leaves out the defects' absorption, below the Tauc gap or under 0.25 eV in r²SCAN. From that cut up to the foot of the range of Tauc's fit, or to 0.2 eV above the cut if that is higher, ε₂ is capped by a curve of Tauc's form, (1 − cut/E)², which is scaled to meet the spectrum there, so that ε₂ falls to zero with no step. That shape is a choice. The cut, and the share of ε₂ that the cap keeps, are the whole glass's. A nearly gapless cell's index can be a fifth from the others'.", "check_against_measurements": "None of these values has been checked against measurements.", "atoms_in_the_cell": {"S": 20, "Sb": 28, "Se": 52}, "density_g_per_cm3": 4.482, "youngs_modulus_gpa": null, "mean_coordination": 2.34, "mean_bond_length_angstrom": 2.508, "formation_energy_ev_per_atom": -0.105, "static_dielectric_constant": 15.271, "refractive_index": 2.828, "tauc_gap_ev": 1.573, "bulk_modulus_gpa": null, "shear_modulus_gpa": null, "electronic_dielectric_constant": 8.152, "hse06_gap_between_levels_at_gamma_ev": 1.802, "failures": [], "structure_relaxed_by_dft": {"cubic_cell_side_angstrom": 14.458, "positions_angstrom": {"S": [[13.878, 4.066, 7.863], [5.749, 12.195, 0.074], [6.114, 0.891, 1.848], [6.39, 1.751, 5.795], [1.098, 5.939, 12.361], [8.261, 7.015, 6.925], [11.091, 2.155, 9.878], [8.533, 4.431, 4.607], [10.63, 13.762, 12.911], [5.442, 13.051, 10.987], [2.964, 0.877, 11.064], [2.719, 12.555, 2.335], [4.495, 7.859, 8.137], [1.964, 8.71, 10.8], [5.995, 3.709, 9.174], [11.461, 14.24, 6.956], [5.369, 3.207, 13.279], [11.115, 11.998, 2.726], [8.766, 13.837, 9.502], [3.906, 4.543, 13.837]], "Sb": [[2.359, 9.058, 8.332], [1.61, 3.703, 13.217], [1.115, 14.11, 1.086], [14.237, 2.155, 6.245], [5.491, 9.701, 3.106], [4.926, 0.841, 14.144], [3.007, 1.266, 4.38], [3.313, 6.804, 11.692], [4.235, 6.342, 2.361], [8.76, 6.149, 13.581], [8.8, 2.315, 5.805], [6.02, 0.235, 7.682], [7.238, 12.491, 12.534], [10.398, 8.298, 7.017], [11.313, 3.648, 1.63], [13.516, 2.757, 10.496], [11.83, 0.593, 3.899], [1.181, 12.4, 4.934], [0.897, 13.898, 11.1], [9.602, 8.805, 11.045], [3.983, 11.014, 11.179], [10.714, 11.056, 0.469], [7.768, 3.88, 2.332], [11.506, 4.623, 7.512], [11.568, 14.295, 9.44], [7.297, 13.112, 1.769], [9.567, 0.822, 0.083], [9.311, 11.122, 4.22]], "Se": [[2.102, 3.24, 5.84], [8.448, 6.335, 1.696], [5.696, 7.414, 4.235], [7.968, 10.181, 2.189], [5.957, 9.34, 11.544], [0.351, 9.013, 5.125], [13.311, 9.234, 8.969], [0.831, 11.055, 14.172], [12.38, 9.11, 0.903], [0.973, 5.716, 4.187], [12.965, 10.703, 10.788], [13.918, 0.992, 12.553], [3.659, 8.375, 13.784], [5.792, 13.047, 3.93], [5.599, 7.516, 0.398], [2.927, 13.836, 6.21], [5.29, 4.458, 7.19], [10.648, 11.15, 10.735], [12.386, 8.186, 13.187], [5.999, 11.074, 5.249], [13.432, 5.105, 1.028], [7.552, 10.077, 9.929], [0.255, 7.8, 3.172], [2.297, 12.758, 13.45], [1.898, 10.544, 1.82], [2.722, 1.657, 1.0], [7.624, 6.84, 9.034], [12.165, 6.65, 6.082], [11.424, 6.051, 13.384], [3.548, 5.852, 7.792], [12.322, 1.258, 1.402], [10.37, 3.169, 13.636], [2.259, 2.946, 10.757], [10.343, 8.79, 4.496], [14.413, 12.116, 7.348], [2.511, 10.048, 5.222], [9.231, 0.753, 3.78], [14.312, 0.783, 9.006], [13.466, 7.106, 9.98], [8.068, 13.017, 7.531], [7.628, 0.663, 12.731], [12.138, 12.137, 6.741], [8.676, 8.76, 13.468], [12.241, 3.075, 4.674], [3.709, 11.239, 8.61], [0.591, 0.718, 3.655], [7.64, 1.407, 9.345], [5.182, 3.988, 2.746], [11.419, 5.95, 9.789], [12.39, 12.738, 13.817], [0.85, 4.352, 2.263], [8.059, 4.602, 9.522]]}}, "notes_on_the_results": {"why_null": "Values of youngs_modulus_gpa, bulk_modulus_gpa and shear_modulus_gpa that aren't known to be sound are left out."}, "run_times": ["melt and quench on a learned NEP in LAMMPS, and an anneal on PET-MAD-S 1.6, of which only 4 hot melts are used here, 6 runs (100 atoms): 954 to 1,348 s each on 4 vCPUs (AMD EPYC).", "r²SCAN+rVV10 dynamics in the DFT code, for one of a quench's four stages, 16 runs (100 atoms): 227 to 388 s each on one H100.", "r²SCAN+rVV10 relaxation, 4 runs (100 atoms): 76 to 147 s each on 8 vCPUs (AMD EPYC).", "r²SCAN optical spectrum and HSE06 levels in the DFT code, 4 runs (100 atoms): 124 to 379 s each on 16 vCPUs (AMD EPYC, Intel Xeon).", "r²SCAN+rVV10 elastic constants in the DFT code, with the ions' moves proposed by the learned potential PET-MAD-S 1.6, 4 runs (100 atoms): 248 to 333 s each on 16 vCPUs (AMD EPYC, Intel Xeon).", "r²SCAN response to a field in the DFT code, 4 runs (100 atoms): 19 to 20 s each on one H100.", "r²SCAN+rVV10 force constants in the DFT code, along moves proposed by the learned potential PET-MAD-S 1.6, 4 runs (100 atoms): 120 to 163 s each on 16 vCPUs (AMD EPYC)."]}